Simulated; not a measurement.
{"formula": "Sr2SmCu2TaO8", "space_group": "P4/mmm", "property": "refractive index and optical absorption", "method": {"name": "r²SCAN by independent particles, moved to HSE06's gap, without excitons, local fields, phonons or spin–orbit coupling", "program": "our DFT code", "known_error": "We have no test on magnets or with 4f electrons held in the core, and in our tests on 54 other crystals with direct gaps over 1.2 eV, it missed the refractive index measured below the gap by 3% on average."}, "notes": ["The onsets share the error of HSE06's gap. In our tests on nine magnetic oxides of copper, HSE06's gap was always wider than the measured one, by 1.4 eV on average.", "The remaining notes are on the crystal's structure and ground state.", "A real form can lie above another if it is made at high pressure or temperature. DFT can also misrank two forms, as r²SCAN puts rutile above anatase, and hcp Co above bcc.", "Sm is calculated as trivalent, with its 4f electrons held in the core, so their moment and levels are left out. Its PAW file is pslibrary's, regenerated with an added f projector that was set by agreement with VASP.", "Sm's empty 4f level may really lie below the conduction band, and narrow the gap.", "The ground state's values with spin–orbit coupling are our DFT code's without it, plus the changes that VASP finds in r²SCAN, since our DFT code can't add it with our PAW files that hold 4f electrons in the core.", "r²SCAN can choose the wrong magnetic order, or give one to a crystal that really has none."], "caution": "Some of these results are doubtful; see the notes after them.", "values": {"refractive_index_at_long_wavelengths": 2.22, "electronic_permittivity": 4.92, "refractive_index_at_589_nm": 2.36, "refractive_index_at_589_nm_by_polarisation": {"across c": 2.48, "along c": 2.1}, "birefringence_at_long_wavelengths": 0.274, "birefringence_at_589_nm": 0.386, "abbe_number": 8.8, "onset_of_direct_absorption_at_1_per_μm_eV": 3.18, "onset_above_band_gap_eV": 0.31, "onset_of_direct_absorption_at_10_per_μm_eV": 3.21, "direct_absorption_at_589_nm_per_μm": 0, "efficiency_of_an_ideal_solar_cell_0.5_μm_thick_by_direct_absorption_percent": 2.6}, "structure": {"cell": {"a": 3.905, "c": 11.61}, "sites": [["Sr", "2g", 0, 0, 0.2998], ["Sm", "1a", 0, 0, 0], ["Cu", "2h", 0.5, 0.5, 0.141], ["Ta", "1d", 0.5, 0.5, 0.5], ["O", "2e", 0, 0.5, 0.5], ["O", "2h", 0.5, 0.5, 0.331], ["O", "4i", 0, 0.5, 0.1291]], "relaxed_in": "r²SCAN", "starting_structure": "a calculated one from the Materials Project"}, "ground_state": {"method": "r²SCAN", "program": "our DFT code", "energy_above_hull_meV_per_atom": 20, "magnetic_order_without_4f_moments": "antiferromagnetic"}, "notes_on_the_results": {"notes": ["Every transition is moved up by 2.19 eV, which makes the least direct gap 3.18 eV, as in HSE06. The band gap in HSE06 is 2.87 eV, and without phonons nothing is absorbed between the two.", "The transition across r²SCAN's least direct gap is weak: its Kane energy 2|p|²/m is 0.27 eV, as a mean over polarisations (0.40 across c and 0.00 along c). No transition at that point up to 3.0 eV higher has a mean Kane energy of 1 eV. But absorption is strong just above that gap, so the transition across the least direct gap doesn't describe the edge.", "Up to 10 eV, the mean ε₂, smoothed, has peaks of 8.3 at 3.6 eV and 4.9 at 8.4 eV.", "Sunlight (AM1.5G) offers 2.6 mA/cm² above the band gap of 2.87 eV, of which a film 500 nm thick on a mirror, with no reflection at its front, absorbs 1.1 by direct transitions. With only the radiative loss of a perfect absorber with that gap, a film's efficiency would be 2.6%. With so indirect a gap a real film also absorbs with a phonon's help, as silicon does, and could be far more efficient. That is as uncertain as the absorption near the edge.", "The shift exceeds the gap that it corrects, so the strength of the absorption near the edge is uncertain. Where that absorption is strong, the index is uncertain too, even at long wavelengths. In a magnet one shift for all transitions is crude, and those within an ion's own shell, which colour many such crystals, are missing. The 4f electrons of Sm are held in the core, so every transition from or to them is missing, and the real crystal can absorb light below these onsets.", "The remaining notes are on the crystal's structure and ground state.", "The crystal lies 20 meV per atom above another structure of this formula, one from the Materials Project in space group I4/mcm.", "Without a U, the gap in r²SCAN of a compound with moments on an open d shell can be several times too narrow."]}, "run_times": {"this_property": ["Our DFT code, HSE06 single point with band energies (28 atoms, 18 k-points, bands at 5 k-points, spin-polarised): 5.1 min on 16 vCPUs (AMD EPYC).", "Our DFT code, r²SCAN single point with independent-particle optics, 2 runs (28 atoms, 100 k-points, spin-polarised): 43 s (1 k-point for the optics, 76 empty bands) and 20 min (119 empty bands) on 16 vCPUs (AMD EPYC).", "Together these used 6.9 vCPU-hours."]}}